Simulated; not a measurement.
{"formula": "C7H12INO", "space_group": "P-1", "property": "refractive index and optical absorption", "method": {"name": "r²SCAN+rVV10 by independent particles, moved to HSE06's gap, without excitons, local fields, phonons or spin–orbit coupling", "program": "dft", "known_error": "In our tests on three crystals of molecules or rare-gas atoms the refractive index was 6 to 9% too high, partly because their relaxed cells are denser than the measured ones."}, "notes": ["Local fields, which are strong in a molecule or a molecular ion, would lower the index most along its bonds, and can halve the birefringence, though they hardly changed a carbonate's. If p, d or f levels of I form a band edge, spin–orbit coupling mixes them, which can brighten a weak or forbidden transition, though not one that parity forbids, and can shrink the spread between polarisations.", "The onsets rest on HSE06's gap, which is too narrow in such crystals, and leave out excitons, which lower a real edge and so take back much of that error, or reverse it. In our two tests, that gap lay 0.3 and 0.4 eV above the measured edge of absorption.", "The remaining notes are on the crystal's structure and ground state.", "In a crystal of molecules, the gap in r²SCAN+rVV10 was typically 35 to 45% narrower than by G₀W₀ in our tests."], "caution": "Some of these results are doubtful; see the notes after them.", "values": {"refractive_index_at_long_wavelengths": 1.73, "electronic_permittivity": 3.01, "refractive_index_at_589_nm": 1.76, "refractive_index_at_589_nm_by_polarisation": {"at 15° from a": 1.69, "at 19° from c": 1.76, "at 33° from b": 1.84}, "birefringence_at_long_wavelengths": 0.126, "birefringence_at_589_nm": 0.143, "abbe_number": 37, "onset_of_direct_absorption_at_1_per_μm_eV": 4.62, "onset_above_band_gap_eV": 0.05, "onset_of_direct_absorption_at_10_per_μm_eV": 6.25, "direct_absorption_at_589_nm_per_μm": 0, "efficiency_of_an_ideal_solar_cell_0.5_μm_thick_by_direct_absorption_percent": 0.0}, "structure": {"cell": {"a": 4.686, "b": 7.587, "c": 11.885, "alpha": 76.89, "beta": 84.83, "gamma": 80.14}, "sites": [["C", "2i", 0.0109, 0.1804, 0.0982], ["C", "2i", 0.0525, 0.4736, 0.2165], ["C", "2i", 0.103, 0.1491, 0.3552], ["C", "2i", 0.1469, 0.35, 0.3311], ["C", "2i", 0.1526, 0.0019, 0.1763], ["C", "2i", 0.2242, 0.3114, 0.0556], ["C", "2i", 0.2938, 0.0355, 0.2782], ["H", "2i", 0.0662, 0.8525, 0.9773], ["H", "2i", 0.0614, 0.6148, 0.2204], ["H", "2i", -0.0166, 0.917, 0.2085], ["H", "2i", 0.0262, 0.4102, 0.4002], ["H", "2i", 0.1253, 0.8619, 0.6506], ["H", "2i", 0.1773, 0.7556, 0.8565], ["H", "2i", 0.1737, 0.5302, 0.7968], ["H", "2i", 0.1514, 0.0933, 0.4456], ["H", "2i", 0.3145, 0.9269, 0.1251], ["H", "2i", 0.3759, 0.3553, 0.3401], ["H", "2i", 0.3803, 0.5295, 0.0837], ["H", "2i", 0.4945, 0.091, 0.2499], ["O", "2i", 0.3897, 0.2961, 0.9693], ["N", "2i", 0.2365, 0.4393, 0.1158], ["I", "2i", 0.4691, 0.764, 0.3825]], "relaxed_in": "r²SCAN+rVV10", "starting_structure": "a measured one from the Crystallography Open Database"}, "ground_state": {"method": "r²SCAN+rVV10", "program": "dft", "energy_above_hull_meV_per_atom": 152, "magnetic_order": "none"}, "notes_on_the_results": {"notes": ["Every transition is moved up by 0.92 eV, which makes the least direct gap 4.57 eV, as in HSE06. That is also its band gap.", "The transition across r²SCAN+rVV10's least direct gap, at Γ, is weak: its Kane energy 2|p|²/m is 0.08 eV, as a mean over polarisations. The first transition at that point whose mean Kane energy is 1 eV or more lies 1.79 eV higher.", "Some polarisation reaches 1 per μm at 4.59 eV, and at 4.77 eV all of them do, a spread of 0.19 eV. The first polarisation lies at 51° from b and the last at 38° from b, 72° apart.", "Up to 12 eV, the mean ε₂, smoothed by 0.1 eV, has peaks of 0.38 at 5.5 eV, 5.2 at 6.4 eV and 3.1 at 9.8 eV.", "Spin–orbit coupling, which is left out, narrows the least direct gap by 0.19 eV, and may move the onsets by as much.", "The remaining notes are on the crystal's structure and ground state.", "Its volume ends 8% smaller than in the measured structure from which it began. The calculation leaves out thermal and zero-point expansion."]}, "run_times": {"this_property": ["HSE06 single point with band energies (44 atoms, 16 k-points, bands at 5 k-points): 23 s on 16 vCPUs (AMD EPYC).", "r²SCAN+rVV10 single point with independent-particle optics (44 atoms, 48 k-points, 12-point k-mesh for the optics, 170 bands, k·p interpolation between the k-points): 37 s on 16 vCPUs (AMD EPYC).", "r²SCAN+rVV10 single point with independent-particle optics (44 atoms, 48 k-points, 1 k-point for the optics, 65 empty bands): 21 s on 16 vCPUs (AMD EPYC).", "Together these used 22 vCPU-minutes."]}}